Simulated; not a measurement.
{"formula": "Co2RuGa3", "space_group": "P4/mmm", "property": "vacancy", "of": {"defect": "Co vacancy", "charge": 0}, "method": {"name": "r²SCAN supercell, relaxed in a fixed cell", "program": "dft", "known_error": "In 25 pure metals the vacancy's energy was 0.3 eV from the measured one on average and up to 1.1 eV off; no alloy or metallic compound was checked, and of magnetic compounds only two oxides, whose O vacancies were 0.3 and 0.9 eV too high."}, "notes": ["It is in an antiferromagnetic supercell of 72 atoms that repeats every 10.4 Å.", "The remaining notes are on the crystal's structure and ground state.", "r²SCAN puts the magnetic metals Cr, Fe and Co too low in energy beside many of their compounds, so one that has been made can seem unstable, most of all where that element is among its competing phases.", "r²SCAN can give a metal moments that are too large, or that the real one lacks, and can choose the wrong order."], "caution": "Some of these results are doubtful; see the notes after them.", "values": {"formation_energy_with_its_atom_put_in_its_element_eV": 0.41, "the_same_with_no_atom_moved_eV": 0.51, "element_as": "ferromagnetic fcc Co (space group Fm-3m, lower in r²SCAN than its usual form)", "change_of_net_moment_muB": 1.1}, "structure": {"cell": {"a": 2.935, "c": 8.608}, "sites": [["Co", "2g", 0, 0, 0.3404], ["Ru", "1a", 0, 0, 0], ["Ga", "1d", 0.5, 0.5, 0.5], ["Ga", "2h", 0.5, 0.5, 0.1749]], "relaxed_in": "r²SCAN", "starting_structure": "a calculated one from the Alexandria database"}, "ground_state": {"method": "r²SCAN", "program": "dft", "energy_above_hull_meV_per_atom": 51, "magnetic_order": "antiferromagnetic"}, "notes_on_the_results": {"notes": ["Relaxing moves the nearest atoms: 8 Ga by 0.06 Å inwards on average; 5 Co by 0.03 Å outwards; 1 Ru by 0.05 Å outwards.", "A learned potential (PET-OMat) gave DFT its first guess, and found no other low minimum by pushing the atoms around this vacancy.", "The crystal lies above a mixture that has elemental Co, so Co's chemical potential in it may be above the element's, which would raise the energy by as much.", "The remaining notes are on the crystal's structure and ground state.", "In its magnetic order, a distortion strains the crystal by up to 1.2%, which is averaged out in the structure that is given."]}, "run_times": {"this_property": ["The learned potential PET-OMat, relaxations of a supercell with a vacancy (71 atoms, 1 defect position): 28 s on 16 vCPUs (Intel Xeon).", "r²SCAN relaxation in a fixed cell, 2 runs (3×3×3 k-mesh, spin-polarised): 4.2 min (72 atoms, 4 steps) and 5.7 min (71 atoms, 3 steps) on 16 vCPUs (Intel Xeon).", "r²SCAN single point, 3 runs (spin-polarised): from 57 s (12 atoms, 1,152 k-points) to 14 min (71 atoms, 192 k-points) on 16 vCPUs (Intel Xeon), summing to 18 min.", "r²SCAN single point (12 atoms, 162 k-points, spin-polarised): 61 s on 4 vCPUs (Intel Xeon).", "Together these used 7.6 vCPU-hours.", "Its runs, timed or not, include those on the perfect crystal, but not any shared ones behind its element's energy."]}}